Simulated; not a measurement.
{"property": "hyperfine couplings of a paramagnetic defect, as ESR and ENDOR would see them", "host": "monoclinic ZrO₂", "formula": "ZrO2", "defect": "Hf on a site of Zr next to Sc on a site of Zr", "symbol": "Hf_Zr–Sc_Zr", "charge": 0, "spin_S": "1/2", "method": "Every coupling is calculated by DFT, and not measured, in the plane-wave PAW program VASP 6.6.1 (a patched build), with the tensors as in Szász, Hornos, Marsman and Gali (Phys. Rev. B 88, 075202). Each is under its method's name: the screened hybrid HSE06; DD-PBE0, an unscreened hybrid with a share of 1/ε∞ = 0.206 of exact exchange (with ε∞ from r²SCAN in our DFT code); the meta-GGA r²SCAN; or the GGA PBEsol. With less exact exchange a trapped carrier tends to spread further. The cell has 144 sites, on r²SCAN's lattice from our DFT code, with the Γ point alone, a cutoff of 400 eV and the PAW files Hf_sv, O, Sc_sv and Zr_sv_GW. The starting structure and the spin came from an earlier search over sites, shapes and spins, in r²SCAN and HSE06 in our DFT code. HSE06 relaxed it at that spin, aiming at forces under 0.05 eV/Å. Each method was then made self-consistent at that one structure and spin, from HSE06's orbitals. The contact term includes VASP's perturbative term for the core's polarisation at O and Sc, which VASP finds with a GGA's potential in every method. It leaves out the frozen core's polarisation at Hf and Zr. No quadrupole coupling is given for Hf, as the field gradient there depends too much on the PAW file or on spin–orbit coupling. The calculation is scalar-relativistic, with no spin–orbit coupling, and so has no g shift and no orbital term. It has no vibrations either. Nuclear spins, moments and abundances are from EasySpin's table, after Stone (IAEA INDC(NDS)-0658 and 0650).", "lab_check": "For nuclei other than transition-metal guests' own, the method passed its check against 73 measured couplings of 45 centres: HSE06's median error in a coupling's size was 7%, with 65 within 30%. DD-PBE0's was 7%, r²SCAN's 10% and PBEsol's 19%. HSE06's median error in 16 measured quadrupole couplings' sizes was 8%, and 58 of 71 centres had the point group of their source's model. Signs weren't checked, and many of the measured values were read from abstracts or from others' tables. Another 8 measured centres have no finished calculation.", "known_error": "In tests in HSE06 on a few centres, the largest coupling of the atom with the most spin changed by up to 7% in a cell twice as large (5 centres, in SiC, AlN, Si₃N₄ and HfO₂), by up to 3% with a higher cutoff and finer grids (9 centres), and by under 1% when relaxed further (10). In the first two of those tests, weaker couplings changed by up to 11% and 6%. All of those were at the Γ point. For five more centres in smaller cells of InGaZnO₄, In₂O₃ and ZnO, three of them at a mean-value point, the higher cutoff and finer grids changed none by over 4%. In narrower gaps the spin reaches further, and the errors are larger: for Se⁺ in Si, in PBEsol, 512 sites on a mesh changed the nearest Si's coupling by about 20%, and a weaker one by over a factor of two. Each PAW file was tested on a few small radicals or free ions, against all-electron X2C in PySCF in the same functional, with the coupling's operator by our own code. Each isotope below has VASP's error in a for the worst test with s-like spin, and for the worst with pure p or d spin, whose a comes from polarisation alone, where there was such a test. Those errors are percentages of the all-electron HSE06 value, and a positive one lies on the side away from zero. With p or d spin, much of r²SCAN's and PBEsol's difference from HSE06 in a is this error in the core's treatment, so b and the atoms' spins compare the functionals more fairly. The field gradients weren't tested in that way. Quadrupole couplings of B, Zn, Ga, Ge and In may be somewhat off. Searching 61 defects again, with three times the random moves, found a lower state at 7 of their 183 stable charges (4%).", "definitions": "Couplings are for H = S·A·I, with the state's whole spin S, and include the sign of the isotope's magnetic moment. The isotropic part a is the contact term. The axial part b is half of the dipolar principal value of largest size, so an axial tensor has a + 2b along its axis and a − b across it. At g = 2, 28.0 MHz splits a line by 1 mT. Vzz is the electric field gradient's principal value of largest size, and η is |Vxx − Vyy|/|Vzz|. In the methods other than HSE06, b and Vzz are from the principal values whose axes lie nearest to HSE06's. An atom's spin is the net spin, in electrons, of all the space that is nearer to it than to any other atom, so a vacancy's is shared among its neighbours. The parts by angular momentum are those within its PAW sphere, which misses much of a diffuse orbital and can take in some of a neighbour's. Places are in Å from the defect's middle. They and the axes are in the Cartesian frame of the primitive cell below. A small v is a vacancy.", "notes": ["The search met a lower state, at this charge or another, in which the host had rearranged further or another defect had formed. That state wasn't taken as a start.", "A small a of Zr is rough, and wasn't used in finding the point group. The couplings were calculated with VASP's fine grid doubled. "], "structure_in_HSE06": {"in_words": "One Hf lies on a 7-fold site of Zr, with 7 O at 2.06 to 2.26 Å. One Sc lies on a 7-fold site of Zr, with 7 O at 2.06 to 2.35 Å. Those two atoms are 3.38 Å apart.", "atoms_as_element_x_y_z_spin": ["Hf -1.30 -0.16 1.06 0.00", "Sc 1.30 0.16 -1.06 -0.01", "O -2.50 -1.65 1.82 0.00", "O -3.02 0.94 0.77 0.00", "O 3.10 -0.83 -0.84 0.03", "O -2.08 -0.85 -0.81 0.00", "O 0.23 -1.31 0.11 0.00", "O 0.66 -1.24 -2.55 0.00", "O -0.63 1.31 2.48 0.00", "O 2.15 0.99 0.73 0.03", "O -0.24 1.38 -0.13 0.00", "O 2.63 1.72 -1.87 0.85", "O -0.18 -1.21 2.72 0.00", "O 0.26 1.36 -2.80 0.00"]}, "spin_on_all_atoms_by_element": {"HSE06": {"Hf": 0.0, "O": 1.04, "Sc": -0.01, "Zr": -0.03}, "DD-PBE0": {"Hf": 0.0, "O": 1.04, "Sc": -0.01, "Zr": -0.03}, "r²SCAN": {"Hf": 0.0, "O": 1.05, "Sc": -0.01, "Zr": -0.04}, "PBEsol": {"Hf": 0.0, "O": 1.05, "Sc": -0.01, "Zr": -0.04}}, "isotopes": {"⁴⁵Sc": {"I": "7/2", "γ/2π_MHz/T": 10.359, "Q_barn": -0.22, "natural_abundance_percent": 100.0, "tests_on_radicals": {"with pure d spin": {"all_electron_a_in_HSE06_MHz": -230, "VASP's_error_percent": {"HSE06": 3, "r²SCAN": -24, "PBEsol": 4}}, "with s-like spin": {"all_electron_a_in_HSE06_MHz": 1569, "VASP's_error_percent": {"HSE06": -4, "r²SCAN": 1, "PBEsol": -4}}, "VASP's_error_in_b_in_HSE06_percent": 13}}, "¹⁷⁷Hf": {"I": "7/2", "γ/2π_MHz/T": 1.728, "Q_barn": 3.37, "natural_abundance_percent": 18.6, "tests_on_radicals": {"with pure d spin": "none", "with s-like spin": {"all_electron_a_in_HSE06_MHz": 511, "VASP's_error_percent": {"HSE06": 10, "r²SCAN": 10, "PBEsol": 12}}, "VASP's_error_in_b_in_HSE06_percent": -7}}, "¹⁷O": {"I": "5/2", "γ/2π_MHz/T": -5.774, "Q_barn": -0.0256, "natural_abundance_percent": 0.038, "tests_on_radicals": {"with s-like spin": {"all_electron_a_in_HSE06_MHz": -275, "VASP's_error_percent": {"HSE06": 3, "r²SCAN": 15, "PBEsol": 6}}, "with pure p spin": {"all_electron_a_in_HSE06_MHz": -58.8, "VASP's_error_percent": {"HSE06": 5, "r²SCAN": 69, "PBEsol": 19}}, "VASP's_error_in_b_in_HSE06_percent": 2}}, "⁹¹Zr": {"I": "5/2", "γ/2π_MHz/T": -3.975, "Q_barn": -0.176, "natural_abundance_percent": 11.22, "tests_on_radicals": {"with pure d spin": {"all_electron_a_in_HSE06_MHz": 241, "VASP's_error_percent": {"HSE06": 16, "r²SCAN": 58}}, "with s-like spin": {"all_electron_a_in_HSE06_MHz": -255, "VASP's_error_percent": {"HSE06": -12, "r²SCAN": -9, "PBEsol": -10}}, "VASP's_error_in_b_in_HSE06_percent": 0}}}, "about_the_shells": "No symmetry was imposed on the runs. The approximate point group has those of the crystal's operations that keep the nearby atoms within 0.07 Å (0.2 Å in a flexible network, if its bonds match), and the main spins and their couplings within 15%, in HSE06 or on a mesh if one was run. Spins and tensors are averaged over it, since the supercell and its k-point often have less symmetry than the defect. Where they split like nuclei by more than that, the group found is too low. A shell is the nuclei of one element that lie about as far from the defect's middle and whose principal values match within about 5% of the largest, by symmetry or by chance. Its values are their mean, and its place, neighbours and axis are those of one of them. Only the defect's own atoms, those with the most spin and the most strongly coupled are given, and none that lies nearly as close to the defect's image in the next cell. The values are for one frozen structure, whose spin can be gathered on fewer atoms than ESR finds. A real centre that hops or tunnels between like distortions shows their average, and one on another of the host's sites may differ.", "approximate_point_group": "C1", "shells": [{"nucleus": "⁴⁵Sc", "count": 1, "role": "the defect's own", "place_Å": "1.30 0.16 -1.06", "from_the_nearest_atom_with_the_most_spin_Å": 2.2, "neighbours": "7 O at 2.06 to 2.35 Å", "spin_on_each_atom": {"HSE06": -0.008, "DD-PBE0": -0.009, "r²SCAN": -0.011, "PBEsol": -0.009}, "spin_in_its_sphere_in_HSE06": {"s": -0.001, "p": -0.002, "d": -0.009}, "isotropic_a_MHz": {"HSE06": -12.2, "DD-PBE0": -11.7, "r²SCAN": -14.1, "PBEsol": -8.62}, "core's_part_of_a_in_HSE06_MHz": 1.25, "axial_b_MHz": {"HSE06": -0.28, "DD-PBE0": -0.31, "r²SCAN": -0.29, "PBEsol": -0.25}, "principal_values_in_HSE06_MHz": [-12.8, -12.2, -11.6], "quadrupole_coupling_eQVzz/h_MHz": {"HSE06": -13.1, "DD-PBE0": -12.9, "r²SCAN": -12.1, "PBEsol": -10.8}, "η_in_HSE06": 0.11}, {"nucleus": "¹⁷⁷Hf", "count": 1, "role": "the defect's own", "place_Å": "-1.30 -0.16 1.06", "from_the_nearest_atom_with_the_most_spin_Å": 5.25, "neighbours": "7 O at 2.06 to 2.26 Å", "spin_on_each_atom": {"HSE06": 0.0, "DD-PBE0": 0.0, "r²SCAN": 0.0, "PBEsol": 0.0}, "isotropic_a_MHz": {"HSE06": -0.28, "DD-PBE0": -0.32, "r²SCAN": -0.44, "PBEsol": -0.54}, "axial_b_MHz": {"HSE06": 0.06, "DD-PBE0": 0.06, "r²SCAN": 0.05, "PBEsol": 0.04}, "principal_values_in_HSE06_MHz": [-0.34, -0.33, -0.17], "axis_of_b_in_HSE06": "0.56 0.60 -0.58"}, {"nucleus": "¹⁷O", "count": 1, "role": "the one with the most spin in HSE06", "place_Å": "2.63 1.72 -1.87", "neighbours": "2 Zr at 2.18 to 2.26 Å and 1 Sc at 2.20 Å", "spin_on_each_atom": {"HSE06": 0.845, "DD-PBE0": 0.817, "r²SCAN": 0.724, "PBEsol": 0.527}, "spin_in_its_sphere_in_HSE06": {"s": 0.012, "p": 0.67}, "isotropic_a_MHz": {"HSE06": -43.8, "DD-PBE0": -40.0, "r²SCAN": -83.4, "PBEsol": -18.8}, "core's_part_of_a_in_HSE06_MHz": 105, "axial_b_MHz": {"HSE06": -124, "DD-PBE0": -120, "r²SCAN": -108, "PBEsol": -76.2}, "principal_values_in_HSE06_MHz": [-291, 80.3, 79.7], "axis_of_b_in_HSE06": "-0.52 0.66 0.55", "quadrupole_coupling_eQVzz/h_MHz": {"HSE06": -14.8, "DD-PBE0": -14.3, "r²SCAN": -12.5, "PBEsol": -8.3}, "η_in_HSE06": 0.09}, {"nucleus": "¹⁷O", "count": 1, "place_Å": "2.99 0.96 -4.44", "from_the_nearest_atom_with_the_most_spin_Å": 2.7, "neighbours": "3 Zr at 2.05 to 2.21 Å", "spin_on_each_atom": {"HSE06": 0.056, "DD-PBE0": 0.061, "r²SCAN": 0.075, "PBEsol": 0.084}, "spin_in_its_sphere_in_HSE06": {"s": 0.002, "p": 0.051}, "isotropic_a_MHz": {"HSE06": -11.0, "DD-PBE0": -10.5, "r²SCAN": -14.2, "PBEsol": -6.92}, "core's_part_of_a_in_HSE06_MHz": 8.23, "axial_b_MHz": {"HSE06": -9.79, "DD-PBE0": -10.7, "r²SCAN": -12.5, "PBEsol": -13.0}, "principal_values_in_HSE06_MHz": [-30.6, -1.4, -0.96], "axis_of_b_in_HSE06": "-0.16 -0.08 0.98", "quadrupole_coupling_eQVzz/h_MHz": {"HSE06": -1.43, "DD-PBE0": -1.49, "r²SCAN": -1.59, "PBEsol": -1.5}, "η_in_HSE06": 0.81}, {"nucleus": "¹⁷O", "count": 1, "place_Å": "3.06 4.30 -0.82", "from_the_nearest_atom_with_the_most_spin_Å": 2.82, "neighbours": "3 Zr at 2.04 to 2.18 Å", "spin_on_each_atom": {"HSE06": 0.041, "DD-PBE0": 0.045, "r²SCAN": 0.057, "PBEsol": 0.066}, "spin_in_its_sphere_in_HSE06": {"s": 0.001, "p": 0.037}, "isotropic_a_MHz": {"HSE06": -6.72, "DD-PBE0": -6.39, "r²SCAN": -9.4, "PBEsol": -4.07}, "core's_part_of_a_in_HSE06_MHz": 6.06, "axial_b_MHz": {"HSE06": -7.24, "DD-PBE0": -7.93, "r²SCAN": -9.52, "PBEsol": -10.3}, "principal_values_in_HSE06_MHz": [-21.2, 0.72, 0.33], "axis_of_b_in_HSE06": "0.44 0.90 0.02", "quadrupole_coupling_eQVzz/h_MHz": {"HSE06": -1.11, "DD-PBE0": -1.14, "r²SCAN": -1.26, "PBEsol": -1.22}, "η_in_HSE06": 0.52}, {"nucleus": "¹⁷O", "count": 1, "place_Å": "2.15 0.99 0.73", "from_the_nearest_atom_with_the_most_spin_Å": 2.74, "neighbours": "2 Zr at 2.02 to 2.05 Å and 1 Sc at 2.15 Å", "spin_on_each_atom": {"HSE06": 0.028, "DD-PBE0": 0.033, "r²SCAN": 0.048, "PBEsol": 0.062}, "spin_in_its_sphere_in_HSE06": {"s": 0.001, "p": 0.025}, "isotropic_a_MHz": {"HSE06": -3.97, "DD-PBE0": -3.94, "r²SCAN": -6.93, "PBEsol": -3.23}, "core's_part_of_a_in_HSE06_MHz": 4.15, "axial_b_MHz": {"HSE06": -5.1, "DD-PBE0": -5.83, "r²SCAN": -8.02, "PBEsol": -9.62}, "principal_values_in_HSE06_MHz": [-14.2, 1.26, 1.0], "axis_of_b_in_HSE06": "-0.25 -0.55 0.80", "quadrupole_coupling_eQVzz/h_MHz": {"HSE06": 0.77, "DD-PBE0": 0.81, "r²SCAN": 0.98, "PBEsol": 1.05}, "η_in_HSE06": 0.44}, {"nucleus": "¹⁷O", "count": 1, "place_Å": "3.10 -0.83 -0.84", "from_the_nearest_atom_with_the_most_spin_Å": 2.79, "neighbours": "2 Zr at 2.02 to 2.13 Å and 1 Sc at 2.06 Å", "spin_on_each_atom": {"HSE06": 0.026, "DD-PBE0": 0.03, "r²SCAN": 0.044, "PBEsol": 0.058}, "spin_in_its_sphere_in_HSE06": {"s": 0.001, "p": 0.023}, "isotropic_a_MHz": {"HSE06": -4.76, "DD-PBE0": -4.78, "r²SCAN": -7.53, "PBEsol": -4.28}, "core's_part_of_a_in_HSE06_MHz": 3.8, "axial_b_MHz": {"HSE06": -4.68, "DD-PBE0": -5.36, "r²SCAN": -7.3, "PBEsol": -8.95}, "principal_values_in_HSE06_MHz": [-14.1, -0.15, 0.0], "axis_of_b_in_HSE06": "0.13 0.83 -0.55", "quadrupole_coupling_eQVzz/h_MHz": {"HSE06": 0.58, "DD-PBE0": 0.62, "r²SCAN": 0.77, "PBEsol": 0.88}, "η_in_HSE06": 0.38}, {"nucleus": "⁹¹Zr", "count": 1, "place_Å": "4.40 2.95 -1.56", "from_the_nearest_atom_with_the_most_spin_Å": 2.18, "neighbours": "7 O at 2.04 to 2.24 Å", "spin_on_each_atom": {"HSE06": -0.013, "DD-PBE0": -0.014, "r²SCAN": -0.015, "PBEsol": -0.012}, "spin_in_its_sphere_in_HSE06": {"s": -0.003, "p": -0.001, "d": -0.011}, "isotropic_a_MHz": {"HSE06": 11.3, "DD-PBE0": 10.3, "r²SCAN": 10.0, "PBEsol": 7.51}, "axial_b_MHz": {"HSE06": 0.61, "DD-PBE0": 0.56, "r²SCAN": 0.52, "PBEsol": 0.32}, "principal_values_in_HSE06_MHz": [12.5, 11.1, 10.3], "axis_of_b_in_HSE06": "0.79 0.60 -0.08", "quadrupole_coupling_eQVzz/h_MHz": {"HSE06": 10.6, "DD-PBE0": 10.2, "r²SCAN": 8.74, "PBEsol": 6.9}, "η_in_HSE06": 0.97}], "agreement_between_methods": {"about": "Each is against HSE06. The overlap is 1 − Σ|s − s′|/Σ(|s| + |s′|) over all atoms, and is 1 where their spins are the same. The counts and the mean are over the shells above that have a principal value of 5 MHz or more in HSE06, and the mean is of the changes' sizes, in the principal value whose axis lies nearest to that of HSE06's largest. DD-PBE0 has nearly HSE06's share of exact exchange in this host, so their agreement is little test.", "DD-PBE0": {"overlap_of_the_atoms'_spins": 0.97, "shells_with_the_same_sign_of_a": "7 of 7", "same_strongest_shell": true, "mean_change_in_the_largest_principal_value_percent": 6}, "r²SCAN": {"overlap_of_the_atoms'_spins": 0.88, "shells_with_the_same_sign_of_a": "7 of 7", "same_strongest_shell": true, "mean_change_in_the_largest_principal_value_percent": 30}, "PBEsol": {"overlap_of_the_atoms'_spins": 0.69, "shells_with_the_same_sign_of_a": "7 of 7", "same_strongest_shell": true, "mean_change_in_the_largest_principal_value_percent": 35}}, "host_crystal": {"space_group": "P2_1/c", "primitive_cell_Å": ["5.1534 0.0000 -0.0098", "0.0000 5.2249 0.0000", "-0.8617 0.0000 5.2606"], "supercell_matrix": [[-1, -2, -1], [1, -2, 1], [-2, 1, 1]], "nearest_image_Å": 12.5}, "run_times": ["a rough start in PBEsol or PBEsol+U, an HSE06 relaxation, and the couplings in HSE06 and then in the three other methods, in VASP (144 atoms): 10,554 s on 16 vCPUs (AMD EPYC)."]}